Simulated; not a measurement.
{"series": "Guests making the same hops into vacancies of amorphous Ta₇₅Si₂₅, in which only the guest changes", "guest": "Zr", "host": "amorphous Ta₇₅Si₂₅", "what": "One Zr atom on a site of Ta, hopping into a vacancy of that site's element beside it. A real glass needn't diffuse by vacancies, which can close up, above all when it's warm.", "method": "Plane-wave PAW DFT in our DFT code, in neutral cells at the host's own lattice, with a Gaussian smearing of 0.1 eV and no vibrational terms. r²SCAN relaxed the atoms to about 0.025 eV/Å, and ran climbing-image elastic bands to 0.06, at the one k-point (¼, ¼, ¼) and without the program's default test that a top has only one unstable direction. Its energies are single points with a search for lower electronic states, on a shifted 2×2×2 mesh, with a smooth cutoff centred on 510 eV, and are extrapolated to no smearing. PBEsol and RPBE have the same structures, scaled to the host's volume in that functional, with no relaxation or search of their own, so a very low barrier can come out negative. They start from r²SCAN's state, or for a foreign guest from V to Ni afresh, with a moment on it.", "search": "The learned potential PET-MAD-S 1.6 tried 24 random vacancies, each with up to three of its nearest like atoms. 19 stayed open at both ends of a hop with a barrier, and each took its easiest such hop. r²SCAN ran 12 of them for the host's own atom, and these are among those that it confirmed. So they aren't a fair sample of all its sites, and probably favour that atom over a guest. A guest starts from that atom's band. The potential also relaxed three bowed paths for it, and r²SCAN ran the lowest that went another way, if that was about as low. Other neighbours' hops, and the vacancy's way back round the guest, weren't tried.", "definitions": "The substitution energy is that of exchanging a host atom for the guest, with both elements as reservoirs. It and the binding count from any lower state to which the host relaxed once its atom was put back (host_settled_by_eV). A vacancy's formation energy is against its own element too. The binding is positive where the guest makes the vacancy cheaper to form. The barrier is the path's top over its start. The activation over the host's own atom is the guest's barrier, less that atom's on the same hop and less the binding. An element's reference is its crystal, relaxed in each functional: hexagonal close-packed Zr; body-centred cubic Ta. A rate is (kT/h) exp(−barrier/kT), with that prefactor assumed, for a guest that is already at the start. It ignores the hop back, and so is no rate of diffusion. Neighbours lie within 0.45 Å of the sum of the two covalent radii. Charges and volumes are Bader's, and are null where the program warned of unstable basins at or beside the guest, and for Be, whose charges proved erratic. Moments are Hirshfeld's, and in a host that is otherwise no magnet a small one on the cell alone may be an artefact. atoms_near lists those within 3.6 Å of the guest, by their x, y and z from it in Å. band is at the one k-point, and gives each image's distance of the guest from its start in Å, and its energy in eV. Of the other bands, an unfinished one was usually stopped as too high, so its top is no saddle, and one to no well ends under 0.05 eV below its top. band's_warnings are the program's own codes. estimated_change_at_a_relaxed_volume_eV comes from the pressures and the bulk modulus, and isn't included in any value.", "lab_check": "This sort of host hasn't been checked. In metallic glasses, changes between guests in the main method's mean activation over the host's own atom missed those in measured activation energies of diffusion by 105% of their size.", "known_errors": "Sites differ, and one guest's barriers in one host scatter by a median 60% of their mean. A missed path leaves a barrier too high. Twice as many bowed paths from another seed moved 48 barriers by a mean of 0.000 eV (0.0% of their mean size). Going from the one k-point to the mesh moved 1309 barriers of voids and vacancies by a mean of 0.05 eV (5% of their mean size), and a 3×3×3 mesh then moved 16 voids' barriers by a mean of 0.02 eV (1% of their mean size). VASP's r²SCAN, on the same structures, differed from 23 barriers by a mean of 0.005 eV (0.5% of their mean size). The test of a top's order left 13 voids' barriers unchanged, 12 of them in metallic glasses. Three more, in trial cells of nitrides, gave no comparison, as the repeat found a lower start. No larger cell was tried.", "the_host": {"cells": "3 periodic cells with no surface, chosen from four or five for a low energy and no strong Bragg peak, though so small a cell can be partly ordered or demixed. Learned potentials quenched them from the melt (NEP89, under 1 GPa, at about 4 and 60 K/ps). The learned PET-MAD-S 1.6 annealed each briefly and kept whichever of 770 or more local disturbances, swaps of unlike atoms among them, lowered it, and r²SCAN relaxed it to about zero stress. Such a glass can still settle further, and a deposited film can be more porous, less pure or crystalline.", "atoms_in_a_cell": {"Si": 25, "Ta": 75}, "in_r²SCAN_without_spin": {"density_g_cm3": 13.92, "one_cell's_rough_bulk_modulus_GPa": 210, "states_at_the_Fermi_level_per_eV_and_atom": 0.59, "mean_Bader_charges_e": {"Si": -1.31, "Ta": 0.44}}}, "over_the_hops": {"on_Ta_sites": {"substitution_energy_eV": {"count": 4, "mean": {"r²SCAN": 0.45, "PBEsol": 0.32, "RPBE": 0.36}, "r²SCAN's_range": [0.21, 0.66], "r²SCAN's_standard_error": 0.11, "methods'_agreement_beyond_0.05_eV": {"on_each_member's_sign": {"agree": 4, "disagree": 0}, "on_each_pair's_order": {"agree": 5, "disagree": 0, "too_close_to_tell": 1}}}, "binding_to_the_vacancy_eV": {"count": 1, "mean": {"r²SCAN": 0.47, "PBEsol": 0.4, "RPBE": 0.4}, "methods'_agreement_beyond_0.05_eV": {"on_each_member's_sign": {"agree": 1, "disagree": 0}}}, "barrier_eV": {"count": 1, "mean": {"r²SCAN": 0.62, "PBEsol": 0.58, "RPBE": 0.59}, "methods'_agreement_beyond_0.05_eV": {"on_each_member's_sign": {"agree": 1, "disagree": 0}}}, "activation_over_the_host's_own_atom_eV": {"count": 1, "mean": {"r²SCAN": -0.68, "PBEsol": -0.58, "RPBE": -0.59}, "methods'_agreement_beyond_0.05_eV": {"on_each_member's_sign": {"agree": 1, "disagree": 0}}}}}, "hops": [{"hop": 1, "cell": 1, "between_sites_of": "Ta", "no_barrier": "The guest hardly rests at its start, as its path rises by under 0.05 eV, on the band or in the single points.", "no_binding": "The pair falls from its start with hardly any barrier, so that is no resting place.", "substitution_energy_eV": {"r²SCAN": 0.59, "PBEsol": 0.46, "RPBE": 0.52}, "barrier_of_the_host's_own_atom_eV": {"r²SCAN": 0.08, "PBEsol": 0.02, "RPBE": 0.08}, "vacancy's_formation_energy_with_no_guest_eV": {"r²SCAN": 2.82, "PBEsol": 2.83, "RPBE": 2.61}, "in_r²SCAN": {"with_no_vacancy": {"distance_from_the_site_Å": 0.3, "neighbours": {"Si": {"count": 2, "shortest_Å": 2.68, "mean_Å": 2.7}, "Ta": {"count": 10, "shortest_Å": 2.75, "mean_Å": 3.02}}, "charge_e": 1.0, "volume_Å³": 14.5, "moment_μB": 0.0}, "at_the_start": {"neighbours": {"Si": {"count": 3, "shortest_Å": 2.71, "mean_Å": 2.98}, "Ta": {"count": 9, "shortest_Å": 2.87, "mean_Å": 3.2}}, "charge_e": 1.16, "volume_Å³": 16.3, "moment_μB": 0.0, "atoms_near": "Si -1.45 -1.17 -1.97; Ta 0.80 0.95 -2.59; Ta -2.14 -1.88 0.55; Ta 2.16 1.87 0.57; Ta 0.02 -0.94 2.79; Si 2.68 -0.39 -1.23; Ta -2.40 0.64 1.77; Ta -0.24 2.49 2.05; Si -2.13 2.45 0.00; Ta 0.06 3.19 -1.25"}}}, {"hop": 2, "cell": 1, "between_sites_of": "Ta", "no_barrier": "The guest hardly rests at its start, as its path rises by under 0.05 eV, on the band or in the single points.", "no_binding": "The pair falls from its start with hardly any barrier, so that is no resting place.", "substitution_energy_eV": {"r²SCAN": 0.21, "PBEsol": 0.1, "RPBE": 0.12}, "barrier_of_the_host's_own_atom_eV": {"r²SCAN": 0.61, "PBEsol": 0.51, "RPBE": 0.55}, "vacancy's_formation_energy_with_no_guest_eV": {"r²SCAN": 3.33, "PBEsol": 3.31, "RPBE": 3.03}, "in_r²SCAN": {"with_no_vacancy": {"distance_from_the_site_Å": 0.0, "neighbours": {"Si": {"count": 3, "shortest_Å": 2.55, "mean_Å": 2.61}, "Ta": {"count": 11, "shortest_Å": 2.84, "mean_Å": 3.18}}, "charge_e": 1.22, "volume_Å³": 13.9, "moment_μB": 0.0}, "at_the_start": {"neighbours": {"Si": {"count": 3, "shortest_Å": 2.6, "mean_Å": 2.65}, "Ta": {"count": 10, "shortest_Å": 2.78, "mean_Å": 3.24}}, "charge_e": 1.24, "volume_Å³": 15.1, "moment_μB": 0.0, "atoms_near": "Si -1.99 1.33 1.02; Si 1.97 0.24 1.74; Si -1.58 -0.86 -2.03; Ta 0.42 -2.51 -1.10; Ta 2.36 1.71 -0.46; Ta -2.86 -1.15 0.22; Ta 2.96 -0.95 -0.74; Ta -0.31 3.09 -0.78; Ta -0.03 2.24 2.36; Ta 0.91 -2.09 2.37; Ta -2.71 1.45 -1.40; Ta -1.78 -0.64 2.84"}}}, {"hop": 3, "cell": 2, "between_sites_of": "Ta", "no_barrier": "From both sites the guest relaxed to within 1 Å of one place, so it makes no hop between them.", "no_binding": "The guest's places with and without the vacancy are 2.8 Å apart, so the difference between two sites would count as binding.", "doubts": ["At the start, the guest lies over 1 Å from its place in the hop of the host's own atom."], "substitution_energy_eV": {"r²SCAN": 0.66, "PBEsol": 0.51, "RPBE": 0.59}, "barrier_of_the_host's_own_atom_eV": {"r²SCAN": 0.41, "PBEsol": 0.32, "RPBE": 0.41}, "vacancy's_formation_energy_with_no_guest_eV": {"r²SCAN": 3.22, "PBEsol": 3.25, "RPBE": 3.02}, "in_r²SCAN": {"with_no_vacancy": {"distance_from_the_site_Å": 0.1, "neighbours": {"Si": {"count": 1, "shortest_Å": 2.54, "mean_Å": 2.54}, "Ta": {"count": 12, "shortest_Å": 2.6, "mean_Å": 3.05}}, "charge_e": 0.87, "volume_Å³": 14.3, "moment_μB": 0.0}, "at_the_start": {"neighbours": {"Si": {"count": 3, "shortest_Å": 2.73, "mean_Å": 2.82}, "Ta": {"count": 11, "shortest_Å": 2.79, "mean_Å": 3.18}}, "charge_e": 1.17, "volume_Å³": 15.0, "moment_μB": 0.0, "atoms_near": "Si -1.44 2.02 -1.13; Ta -0.09 0.10 -2.79; Si -2.34 -1.27 0.96; Ta -1.05 0.35 2.61; Si 1.31 -0.65 2.49; Ta 2.06 1.63 1.44; Ta -0.16 -2.53 1.60; Ta 2.57 -1.55 0.54; Ta -1.66 -2.37 -1.35; Ta 1.17 2.61 -1.51; Ta -0.65 3.07 1.12; Ta 3.08 0.46 -1.32; Ta -2.80 0.01 -2.03"}}}, {"hop": 4, "cell": 3, "between_sites_of": "Ta", "barrier_eV": {"r²SCAN": 0.62, "PBEsol": 0.58, "RPBE": 0.59}, "end_over_start_eV": {"r²SCAN": 0.09, "PBEsol": 0.1, "RPBE": 0.1}, "substitution_energy_eV": {"r²SCAN": 0.32, "PBEsol": 0.2, "RPBE": 0.23}, "binding_to_the_vacancy_eV": {"r²SCAN": 0.47, "PBEsol": 0.4, "RPBE": 0.4}, "activation_over_the_host's_own_atom_eV": {"r²SCAN": -0.68, "PBEsol": -0.58, "RPBE": -0.59}, "barrier_of_the_host's_own_atom_eV": {"r²SCAN": 0.83, "PBEsol": 0.76, "RPBE": 0.78}, "vacancy's_formation_energy_with_no_guest_eV": {"r²SCAN": 1.88, "PBEsol": 1.84, "RPBE": 1.73}, "log10_of_the_hop's_rate_per_s": {"100 °C": {"r²SCAN": 4.5, "PBEsol": 5.1, "RPBE": 5.0, "spread": 0.6}, "400 °C": {"r²SCAN": 8.5, "PBEsol": 8.8, "RPBE": 8.8, "spread": 0.3}}, "in_r²SCAN": {"with_no_vacancy": {"distance_from_the_site_Å": 0.1, "neighbours": {"Si": {"count": 4, "shortest_Å": 2.56, "mean_Å": 2.7}, "Ta": {"count": 10, "shortest_Å": 2.69, "mean_Å": 3.11}}, "charge_e": 1.13, "volume_Å³": 13.6, "moment_μB": 0.0}, "at_the_start": {"neighbours": {"Si": {"count": 4, "shortest_Å": 2.54, "mean_Å": 2.71}, "Ta": {"count": 10, "shortest_Å": 2.89, "mean_Å": 3.26}}, "charge_e": 1.25, "volume_Å³": 14.4, "moment_μB": 0.0, "atoms_near": "Si -0.21 -0.80 2.40; Si -0.23 -0.81 -2.49; Si 2.77 0.31 0.11; Si -0.48 2.49 -1.37; Ta 1.23 2.56 0.54; Ta -2.62 -0.52 1.15; Ta 1.84 1.14 -2.16; Ta 2.12 -1.70 -1.44; Ta -1.78 2.36 0.97; Ta -2.74 0.40 -1.43; Ta 1.93 -2.13 1.65; Ta 2.21 0.60 2.64"}, "at_the_top": {"neighbours": {"Si": {"count": 2, "shortest_Å": 2.54, "mean_Å": 2.55}, "Ta": {"count": 11, "shortest_Å": 2.77, "mean_Å": 3.31}}, "charge_e": 1.15, "volume_Å³": 15.4, "moment_μB": 0.0, "atoms_near": "Si 0.03 0.47 -2.50; Si 0.20 0.55 2.49; Ta -2.32 0.72 1.32; Ta 2.40 -0.54 -1.36; Ta 0.74 -2.88 -0.09; Ta 2.32 -0.96 1.79; Ta -2.33 1.57 -1.37; Si 3.03 1.43 0.21; Ta -0.20 -2.04 2.69; Ta -2.13 -1.12 -2.38; Ta 0.51 -2.11 -2.87"}, "moving_most_across_the_top": "the guest", "at_the_end": {"neighbours": {"Si": {"count": 3, "shortest_Å": 2.66, "mean_Å": 2.9}, "Ta": {"count": 11, "shortest_Å": 2.74, "mean_Å": 3.17}}, "charge_e": 1.21, "volume_Å³": 14.9, "moment_μB": 0.0}, "jump_Å": 2.23, "neighbours_left_behind": 7, "other_atoms_that_moved_over_1_Å": [], "band": [[0.0, 0.0], [0.1, 0.07], [0.5, 0.3], [0.9, 0.51], [1.2, 0.58], [1.7, 0.44], [2.0, 0.2], [2.2, 0.09]], "moved_with_spin": false, "rise_in_the_cell's_pressure_from_start_to_top_GPa": 0.04, "estimated_change_at_a_relaxed_volume_eV": {"barrier": 0.0}}}], "run_times": ["r²SCAN relaxations and elastic bands in our DFT code, for a hop into a vacancy, 3 runs (99 atoms): 36 to 43 s each on one H200.", "searches for lower electronic states, and single points in r²SCAN, PBEsol and RPBE, in our DFT code, 6 runs (99 to 100 atoms): 44 to 132 s each on one H200.", "a search for paths on the learned potential PET-MAD-S 1.6, 4 runs (99 atoms): 106 to 501 s each on 4 vCPUs (AMD EPYC).", "r²SCAN relaxations and elastic bands in our DFT code, for a hop into a vacancy, 5 runs (99 atoms): 19 to 42 s each on one H100.", "searches for lower electronic states, and single points in r²SCAN, PBEsol and RPBE, in our DFT code, 9 runs (99 to 100 atoms): 51 to 141 s each on one H100.", "r²SCAN relaxations in our DFT code, of a guest on the host's site, 4 runs (100 atoms): 185 to 336 s each on 8 vCPUs (AMD EPYC, AMD EPYC 9755).", "r²SCAN relaxation of an element's crystal in our DFT code, 2 runs (1 to 2 atoms): 11 to 12 s each on 8 vCPUs (AMD EPYC).", "PBEsol relaxation of an element's crystal in our DFT code, 2 runs (1 to 2 atoms): 8 s each on 8 vCPUs (AMD EPYC).", "RPBE relaxation of an element's crystal in our DFT code, 2 runs (1 to 2 atoms): 9 s each on 8 vCPUs (AMD EPYC)."]}